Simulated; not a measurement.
{"formula": "YScPd4Al2", "space_group": "P-6m2", "property": "orbital make-up of the electronic states", "method": {"name": "r²SCAN, with Löwdin's projections of the states", "program": "our DFT code", "known_error": "In our tests on 61 crystals, our DFT code and VASP agreed within 0.05 eV on a centre and 1 point on a share nine times in ten, but another choice of orbitals often changes a share by 10 to 60% of itself, and typically moves a centre by 0.1 eV, or by 0.3 for an early metal's d and 0.7 for a metal's p."}, "notes": ["Our DFT code projects the states on free atoms' orbitals, made orthogonal by Löwdin's method, and our own script averages over energy, so counts and shares are approximate.", "A shell's centre is the mean energy of the middle 80% of its filled states, over all its element's atoms, and its marks are the means around their 10% and 90% points. Its count includes its share of the bonds, so a formally empty shell has one too.", "Energies are from the Fermi level, and states are counted down to −12 eV, or −17 for Y 4d, Sc 3d and Al 3p. A shell may have gaps between its marks, so its centre is a mean and needn't be a level. Weight in a distant band can pull a mark far out, and the centre too.", "Densities of states are of both spins, and are converged to about 5%, except beside narrow peaks and in dips. Those at the Fermi level are averaged over about 0.1 eV, so beside a steep edge they take in its tail.", "The rest of the states lies in shells that aren't named, such as most elements' outer s, or in no orbital, as between the atoms. Most metals' empty p shells aren't projected on, so their neighbours' counts and shares take in part of that weight.", "The d shells of Y and Sc are wide enough to take in part of the neighbours' states, so their weight in the filled states and at the Fermi level can be too high."], "values": {"filled_shells": {"Y 4d": {"electrons_per_atom": 1.9, "centre_eV": -2.49, "lower_mark_eV": -5.5, "upper_mark_eV": -0.3}, "Sc 3d": {"electrons_per_atom": 1.7, "centre_eV": -2.28, "lower_mark_eV": -5.2, "upper_mark_eV": -0.2}, "Pd 4d": {"electrons_per_atom": 9.3, "centre_eV": -3.58, "lower_mark_eV": -4.9, "upper_mark_eV": -2.2}, "Al 3p": {"electrons_per_atom": 2.2, "centre_eV": -3.02, "lower_mark_eV": -5.3, "upper_mark_eV": -0.3}}, "states_at_the_fermi_level_per_eV_per_atom": 0.57, "mean_states_per_eV_per_atom_in_ranges_from_the_fermi_level": {"−1.5 to 0 eV": 0.44, "−0.3 to 0 eV": 0.57, "0 to 0.3 eV": 0.61, "0 to 1.5 eV": 0.53}, "shares_at_the_fermi_level_percent": {"Al 3p": 33, "Sc 3d": 18, "Y 4d": 17, "Pd 4d": 13, "the rest": 19}, "states_at_the_fermi_level_per_eV_per_atom_of_its_element": {"Y 4d": 0.76, "Sc 3d": 0.8, "Pd 4d": 0.15, "Al 3p": 0.75}}, "structure": {"cell": {"a": 4.303, "c": 8.899}, "sites": [["Y", "1a", 0, 0, 0], ["Sc", "1d", "1/3", "2/3", 0.5], ["Pd", "2g", 0, 0, 0.3405], ["Pd", "2h", "1/3", "2/3", 0.1783], ["Al", "2i", "2/3", "1/3", 0.2629]], "relaxed_in": "r²SCAN", "starting_structure": "a calculated one from the Open Quantum Materials Database"}, "ground_state": {"method": "r²SCAN", "program": "our DFT code", "energy_above_hull_meV_per_atom": 23, "magnetic_order": "none"}, "notes_on_the_results": {"notes": ["Within 1.5 eV of the Fermi level the density of states, per eV and atom and averaged over about 0.1 eV, is highest (0.74) at +1.15 eV. Within 1.5 eV of the Fermi level it is lowest (0.24) at +0.65 eV."]}, "run_times": {"this_property": ["Our DFT code, r²SCAN single point with density of states (8 atoms, 400 k-points, 2,592-point k-mesh for the density of states): 76 s on 4 vCPUs (AMD EPYC)."]}}